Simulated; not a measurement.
{"formula": "Ag2BeSnSe4", "space_group": "I-4", "property": "point defect", "of": {"defect": "Be vacancy"}, "method": {"name": "HSE06 supercell at one k-point, with the atoms held where r²SCAN+rVV10 left them after a search in PBEsol, and corrected for its size", "program": "VASP 6.6.1, with our DFT code for the band gap and the permittivities, our DFT code for the step to the valence-band top, and pydefect 0.10.1 for the correction", "known_error": "This sort of defect wasn't checked systematically, but donors' levels deeper than 0.1 eV were 0.3 eV from measured ones on average, and anion vacancies' 0.5 eV. Any check of this hybrid's levels against measurement, here or in the notes, used r²SCAN's step from the supercell's highest filled level to the valence-band top. None was repeated with the hybrid's own step, which is used here. That step is calculated in our DFT code, and is taken to be the same in VASP."}, "notes": ["Charges from +2 to −2 were calculated, in a supercell of 48 atoms whose images lie 10.9 Å apart. There, at one mean-value k-point, away from Γ, VASP relaxed 25 defect structures with PBEsol, and then, with r²SCAN+rVV10, the best at each charge that the defect held. A relaxation stops, often at its first step in the second functional, once it is predicted to gain under 4 meV more in the first or 8 meV in the second, and that gain is counted. One that runs out of steps may have up to 50 meV left. The size correction (after Kumagai and Oba) uses a static permittivity of 10.9 to 11.1 by axis.", "At a charge of 0 or above, the vacancy's holes can bond the anions around it in many ways. So further starting structures brought those anions together, or moved one towards the empty site. The most promising new structures, if any, were also relaxed in r²SCAN+rVV10, and count where it finds them clearly lower. A still lower one isn't ruled out.", "The remaining notes are on the crystal's structure and ground state.", "r²SCAN+rVV10 puts Cu's and Ag's filled d levels too high, so such a compound's gap is typically 0.6 to 1.1 eV too narrow, and can close."], "caution": "Some of these results are doubtful; see the notes after them.", "structure": {"cell": {"a": 5.965, "c": 10.844}, "sites": [["Ag", "2a", 0, 0, 0], ["Ag", "2c", 0, 0.5, 0.25], ["Be", "2b", 0, 0, 0.5], ["Sn", "2d", 0, 0.5, 0.75], ["Se", "8g", 0.2159, 0.227, 0.6127]], "relaxed_in": "r²SCAN+rVV10", "starting_structure": "a calculated one from the Alexandria database"}, "values": {"host_band_gap_eV": 1.43, "stable_charges": [0, -1, -2], "further_charges_may_be_stable": true, "transition_levels": [{"charges": "0/-1", "above_valence_band_eV": 0.38, "below_conduction_band_eV": 1.05}, {"charges": "-1/-2", "above_valence_band_eV": 0.63, "below_conduction_band_eV": 0.8}]}, "ground_state": {"method": "r²SCAN+rVV10", "program": "our DFT code", "energy_above_hull_meV_per_atom": 15, "magnetic_order": "none"}, "notes_on_the_results": {"notes": ["VASP then ran HSE06 on four of the defect's structures and on the perfect cell, with the atoms held. Those are the states that were stable in r²SCAN or might become so, and the hybrid hasn't tested any other charge. The valence-band top is the perfect cell's highest level, moved by HSE06's own step from its k-point to the true top, and the gap of 1.4 eV is HSE06's by our DFT code. These values leave out spin–orbit coupling, which narrows the ground state's gap by 0.04 eV. The step from the perfect cell's highest filled level to the valence-band top is 0.19 eV, by two HSE06 runs in our DFT code on r²SCAN+rVV10's structures: the perfect supercell at its one k-point, and the crystal's own cell on a k-mesh. Having only one k-point shifts that level, usually downwards through the exact exchange, and counting the step from it cancels that error.", "A charge of +1 isn't counted, since its last carriers may belong to the host, and stay near the defect only in so small a cell. But it may be a real state of the defect.", "As the Fermi level rises through the gap, the defect's charge seems to go from +1 to 0, then −1, then −2. (+1/0) isn't settled, and came out 0.09 eV above the valence-band top and 1.35 eV below the conduction-band bottom. (0/−1) lies 0.38 eV above the valence-band top and 1.05 eV below the conduction-band bottom. (−1/−2) lies 0.63 eV above the valence-band top and 0.80 eV below the conduction-band bottom.", "Counting from the valence-band top, the study from r²SCAN+rVV10's energies, in the same gap, has (0/−1) at 0.14 eV; (−1/−2) at 0.85 eV. Not all of that study's levels are settled.", "At a charge of −2, its 4 nearest Se (at first 2.23 Å away) move about 0.1 Å inwards. At a charge of −1, with one unpaired electron and 34% of the atoms' spin on two Se, its 4 nearest Se (at first 2.23 Å away) move about 0.15 Å inwards. At a charge of 0, its 4 nearest Se (at first 2.23 Å away) move by up to 0.5 Å inwards, and two Se have formed a bond of 2.55 Å. At a charge of +1, with one unpaired electron and 58% of the atoms' spin on three Se and two Ag, its 4 nearest Se (at first 2.23 Å away) move by up to 0.5 Å inwards, and two Se have formed a bond of 2.45 Å."]}, "run_times": {"this_property": ["Our DFT code, r²SCAN single point, 2 runs (8 atoms): 10 s (4×4×4 k-mesh) and 19 s (200 k-points) on 4 vCPUs (AMD EPYC).", "Our DFT code, r²SCAN single point with band energies, 3 runs (8 atoms): from 12 s (5×5×5 k-mesh, bands at 4 k-points) to 32 s (128 k-points, bands at 97 k-points) on 4 vCPUs (AMD EPYC), summing to 59 s.", "Our DFT code, HSE06 single point with band energies (8 atoms, 75 k-points, bands at 2 k-points): 68 s on 16 vCPUs (AMD EPYC).", "Our DFT code, r²SCAN DFPT Γ-point phonons, permittivity and Born charges with their ground state (8 atoms, 128 k-points, 9×9×9 k-mesh for the density and further k-points of its own for the field's response): 1.9 min on 16 vCPUs (AMD EPYC).", "pydefect, finite-size charge corrections, 30 runs: 2 to 3 s each on 4 vCPUs, summing to 68 s.", "Our DFT code, HSE06 single point of the perfect supercell for the step to the valence-band top (48 atoms, 1 k-point): 16 s on 16 vCPUs (Intel Xeon).", "Our DFT code, HSE06 single point with band edges for the step to the valence-band top (8 atoms, 125 k-points): 14 s on 16 vCPUs (Intel Xeon).", "Its runs, timed or not, include those on the perfect crystal, and the semilocal search for the defect's structures."]}}